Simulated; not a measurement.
{"series": "Bi adatoms at steps of Ti", "what_changes": "the step", "about": "These values are gathered from the members' own records, and the series may have further members that aren't given here. A pair of members is compared in the methods that have both. The methods disagree on it if two put it in opposite orders, each by more than any stated margin, and it's otherwise too close to tell if one is within that margin. Signs are counted likewise. A percentage is null where the mean size is within the margin. Agreement between methods doesn't show that they're right.", "quantities": [{"quantity": "barrier for hopping along the step's foot, in eV", "methods_and_checks": ["Plane-wave PAW in the DFT code. Sites and paths were searched on a learned potential that was corrected to each member's first method, and were converged in every semilocal one, while any hybrid's values are single points. The steps lie only four to six rows apart, and wider terraces weren't tried. That, the slab's thinness and its k-mesh can each move a small value by a large part of itself. A barrier for hopping is the highest saddle on the lowest route that was found from the adatom's lowest site to a copy of it, less that site's energy. Against 5 measured barriers along steps, r²SCAN+rVV10's median error is 35% (0.27 eV), and against 10 measured Ehrlich–Schwoebel barriers it is 0.15 eV (120% of their mean size), with 0.68 eV the worst. PBEsol's are 39% and 136%, and RPBE's 30% and 98%. Always guessing the median measured value would err by 18% and 0.05 eV (44%), so both miss our marks. It was noticed afterwards that one measured descent probably counts from a trap at the step's brink. Counted so, r²SCAN+rVV10's median error falls to 0.10 eV (85%), which still misses. Real steps have kinks, at which descent can be easier."], "members": [{"member": "a B step (with a triangular microfacet) of Ti(0001)", "note": "Its own record lists a doubt.", "PBEsol": 0.088, "r²SCAN+rVV10": 0.067, "RPBE": 0.144}, {"member": "an A step (with a square microfacet) of Ti(0001)", "PBEsol": 0.202, "r²SCAN+rVV10": 0.217, "RPBE": 0.183}], "agreement": {"margin": 0.02, "all methods": {"on_each_member's_sign": {"agree": 2, "disagree": 0}, "on_each_pair's_order": {"agree": 1, "disagree": 0}}, "r²SCAN+rVV10 against PBEsol": {"on_each_member's_sign": {"agree": 2, "disagree": 0}, "on_each_pair's_order": {"agree": 1, "disagree": 0}, "mean_difference": -0.003, "mean_absolute_difference_as_percent_of_the_mean_size": 12.4, "mean_absolute_difference_in_changes_between_members_as_percent_of_their_mean_size": 31.6}, "RPBE against PBEsol": {"on_each_member's_sign": {"agree": 2, "disagree": 0}, "on_each_pair's_order": {"agree": 1, "disagree": 0}, "mean_difference": 0.0185, "mean_absolute_difference_as_percent_of_the_mean_size": 25.9, "mean_absolute_difference_in_changes_between_members_as_percent_of_their_mean_size": 65.8}}}, {"quantity": "Ehrlich–Schwoebel barrier, by a hop, in eV", "methods_and_checks": ["Plane-wave PAW in the DFT code. Sites and paths were searched on a learned potential that was corrected to each member's first method, and were converged in every semilocal one, while any hybrid's values are single points. The steps lie only four to six rows apart, and wider terraces weren't tried. That, the slab's thinness and its k-mesh can each move a small value by a large part of itself. An Ehrlich–Schwoebel barrier is the descent's saddle less that of the terrace's hop. Against 5 measured barriers along steps, r²SCAN+rVV10's median error is 35% (0.27 eV), and against 10 measured Ehrlich–Schwoebel barriers it is 0.15 eV (120% of their mean size), with 0.68 eV the worst. PBEsol's are 39% and 136%, and RPBE's 30% and 98%. Always guessing the median measured value would err by 18% and 0.05 eV (44%), so both miss our marks. It was noticed afterwards that one measured descent probably counts from a trap at the step's brink. Counted so, r²SCAN+rVV10's median error falls to 0.10 eV (85%), which still misses. Real steps have kinks, at which descent can be easier."], "members": [{"member": "a B step (with a triangular microfacet) of Ti(0001)", "note": "Its own record lists a doubt.", "PBEsol": 0.933, "r²SCAN+rVV10": 0.695, "RPBE": 0.707}, {"member": "an A step (with a square microfacet) of Ti(0001)", "PBEsol": 0.964, "r²SCAN+rVV10": 0.853, "RPBE": 0.781}], "agreement": {"margin": 0.02, "all methods": {"on_each_member's_sign": {"agree": 2, "disagree": 0}, "on_each_pair's_order": {"agree": 1, "disagree": 0}}, "r²SCAN+rVV10 against PBEsol": {"on_each_member's_sign": {"agree": 2, "disagree": 0}, "on_each_pair's_order": {"agree": 1, "disagree": 0}, "mean_difference": -0.175, "mean_absolute_difference_as_percent_of_the_mean_size": 18.4, "mean_absolute_difference_in_changes_between_members_as_percent_of_their_mean_size": 409.7}, "RPBE against PBEsol": {"on_each_member's_sign": {"agree": 2, "disagree": 0}, "on_each_pair's_order": {"agree": 1, "disagree": 0}, "mean_difference": -0.205, "mean_absolute_difference_as_percent_of_the_mean_size": 21.6, "mean_absolute_difference_in_changes_between_members_as_percent_of_their_mean_size": 138.7}}}, {"quantity": "Ehrlich–Schwoebel barrier, by exchange, in eV", "methods_and_checks": ["Plane-wave PAW in the DFT code. Sites and paths were searched on a learned potential that was corrected to each member's first method, and were converged in every semilocal one, while any hybrid's values are single points. The steps lie only four to six rows apart, and wider terraces weren't tried. That, the slab's thinness and its k-mesh can each move a small value by a large part of itself. An Ehrlich–Schwoebel barrier is the descent's saddle less that of the terrace's hop. Against 5 measured barriers along steps, r²SCAN+rVV10's median error is 35% (0.27 eV), and against 10 measured Ehrlich–Schwoebel barriers it is 0.15 eV (120% of their mean size), with 0.68 eV the worst. PBEsol's are 39% and 136%, and RPBE's 30% and 98%. Always guessing the median measured value would err by 18% and 0.05 eV (44%), so both miss our marks. It was noticed afterwards that one measured descent probably counts from a trap at the step's brink. Counted so, r²SCAN+rVV10's median error falls to 0.10 eV (85%), which still misses. Real steps have kinks, at which descent can be easier."], "members": [{"member": "a B step (with a triangular microfacet) of Ti(0001)", "note": "Its own record lists a doubt.", "PBEsol": 0.028, "r²SCAN+rVV10": -0.034, "RPBE": 0.039}, {"member": "an A step (with a square microfacet) of Ti(0001)", "PBEsol": 0.092, "r²SCAN+rVV10": 0.059, "RPBE": 0.248}], "agreement": {"margin": 0.02, "all methods": {"on_each_member's_sign": {"agree": 1, "disagree": 1}, "on_each_pair's_order": {"agree": 1, "disagree": 0}}, "r²SCAN+rVV10 against PBEsol": {"on_each_member's_sign": {"agree": 1, "disagree": 1}, "on_each_pair's_order": {"agree": 1, "disagree": 0}, "mean_difference": -0.0475, "mean_absolute_difference_as_percent_of_the_mean_size": 79.2, "mean_absolute_difference_in_changes_between_members_as_percent_of_their_mean_size": 45.3}, "RPBE against PBEsol": {"on_each_member's_sign": {"agree": 2, "disagree": 0}, "on_each_pair's_order": {"agree": 1, "disagree": 0}, "mean_difference": 0.0835, "mean_absolute_difference_as_percent_of_the_mean_size": 139.2, "mean_absolute_difference_in_changes_between_members_as_percent_of_their_mean_size": 226.6}}}, {"quantity": "energy at the step's foot, from the terrace, in eV", "methods_and_checks": ["Plane-wave PAW in the DFT code. Sites and paths were searched on a learned potential that was corrected to each member's first method, and were converged in every semilocal one, while any hybrid's values are single points. The steps lie only four to six rows apart, and wider terraces weren't tried. That, the slab's thinness and its k-mesh can each move a small value by a large part of itself. It is negative where the step's foot binds the adatom more strongly than the terrace does. It wasn't checked against measurements."], "members": [{"member": "a B step (with a triangular microfacet) of Ti(0001)", "note": "Its own record lists a doubt.", "PBEsol": -0.446, "r²SCAN+rVV10": -0.534, "RPBE": -0.378}, {"member": "an A step (with a square microfacet) of Ti(0001)", "PBEsol": -0.559, "r²SCAN+rVV10": -0.645, "RPBE": -0.501}], "agreement": {"margin": 0.02, "all methods": {"on_each_member's_sign": {"agree": 2, "disagree": 0}, "on_each_pair's_order": {"agree": 1, "disagree": 0}}, "r²SCAN+rVV10 against PBEsol": {"on_each_member's_sign": {"agree": 2, "disagree": 0}, "on_each_pair's_order": {"agree": 1, "disagree": 0}, "mean_difference": -0.087, "mean_absolute_difference_as_percent_of_the_mean_size": 17.3, "mean_absolute_difference_in_changes_between_members_as_percent_of_their_mean_size": 1.8}, "RPBE against PBEsol": {"on_each_member's_sign": {"agree": 2, "disagree": 0}, "on_each_pair's_order": {"agree": 1, "disagree": 0}, "mean_difference": 0.063, "mean_absolute_difference_as_percent_of_the_mean_size": 12.5, "mean_absolute_difference_in_changes_between_members_as_percent_of_their_mean_size": 8.8}}}, {"quantity": "adsorption energy at the step's foot, in eV", "methods_and_checks": ["Plane-wave PAW in the DFT code. Sites and paths were searched on a learned potential that was corrected to each member's first method, and were converged in every semilocal one, while any hybrid's values are single points. The steps lie only four to six rows apart, and wider terraces weren't tried. That, the slab's thinness and its k-mesh can each move a small value by a large part of itself. An adsorption energy is from the clean slab and the free atom, and is negative where the atom binds. Against 26 measured adsorption energies of metal atoms, nearly all on metals, r²SCAN+rVV10's median error is 26% (0.53 eV; always guessing the measured median gives 15%), and it binds too strongly in 21. That misses our mark of 10%."], "members": [{"member": "a B step (with a triangular microfacet) of Ti(0001)", "note": "Its own record lists a doubt.", "PBEsol": -4.945, "r²SCAN+rVV10": -4.616, "RPBE": -4.004}, {"member": "an A step (with a square microfacet) of Ti(0001)", "PBEsol": -5.036, "r²SCAN+rVV10": -4.775, "RPBE": -4.117}], "agreement": {"margin": 0.02, "all methods": {"on_each_member's_sign": {"agree": 2, "disagree": 0}, "on_each_pair's_order": {"agree": 1, "disagree": 0}}, "r²SCAN+rVV10 against PBEsol": {"on_each_member's_sign": {"agree": 2, "disagree": 0}, "on_each_pair's_order": {"agree": 1, "disagree": 0}, "mean_difference": 0.295, "mean_absolute_difference_as_percent_of_the_mean_size": 5.9, "mean_absolute_difference_in_changes_between_members_as_percent_of_their_mean_size": 74.7}, "RPBE against PBEsol": {"on_each_member's_sign": {"agree": 2, "disagree": 0}, "on_each_pair's_order": {"agree": 1, "disagree": 0}, "mean_difference": 0.93, "mean_absolute_difference_as_percent_of_the_mean_size": 18.6, "mean_absolute_difference_in_changes_between_members_as_percent_of_their_mean_size": 24.2}}}]}